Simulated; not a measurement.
{"formula": "CaNbWO6", "space_group": "Pc", "property": "orbital make-up of the electronic states", "method": {"name": "r²SCAN+U (U = 3 eV on W), with Löwdin's projections of the states", "program": "our DFT code", "known_error": "In our tests on eleven compounds of Cr to Ni, VASP's U, which acts on other orbitals than our DFT code's, gave the d states 1 to 9 points more of the valence edge, in one made the lowest empty state another band's, and moved the d states' centre up by up to 0.4 eV and the anion's p down by up to 0.6 in the five where those were compared, while another choice of orbitals often changes a share by 10 to 60% of itself."}, "notes": ["Our DFT code projects the states on free atoms' orbitals, made orthogonal by Löwdin's method, and our own script averages over energy, so counts and shares are approximate.", "A shell's centre is the mean energy of the middle 80% of its filled states, over all its element's atoms, and its marks are the means around their 10% and 90% points. Its count includes its share of the bonds, so a formally empty shell has one too.", "What a shell has below the lowest energy that is counted, as in the 2s bands of N, O and F, is left out, so its count can be short.", "Energies are from the valence-band top, and states are counted down to −12 eV. A shell may have gaps between its marks, so its centre is a mean and needn't be a level. Weight in a distant band can pull a mark far out, and the centre too.", "The U lowers the filled states of the shell that it acts on and raises the empty ones, so these figures depend on its size.", "The shares of the highest filled and the lowest empty state are means over any states that are degenerate with them. Those within 0.3 eV can differ, since a flatter band nearby can outweigh that state.", "The rest of the states lies in shells that aren't named, such as most elements' outer s, or in no orbital, as between the atoms. Most metals' empty p shells aren't projected on, so their neighbours' counts and shares take in part of that weight.", "The empty d shell of Ca is projected on for the shares, and not for the counts.", "The d shell of Ca is wide enough to take in part of the neighbours' states, so its weight in the filled states can be too high.", "These states are calculated without spin–orbit coupling, which would split W 5d.", "The remaining notes are on the crystal's structure and ground state.", "The gap in r²SCAN+U may be too narrow, but a U on Mo or W can also open a gap in a crystal that is really a metal.", "The magnetic orders were compared without spin–orbit coupling, which is strong on W, and can change which is lowest.", "r²SCAN+U can choose the wrong magnetic order, or give one to a crystal that really has none.", "A U can give moments to a compound with one d electron that really has none, as it does the metal SrVO₃, and VO₂, whose ions really pair.", "With a U, an order of the d orbitals can distort a crystal far more than it really does."], "caution": "The crystal's structure or ground state is in some doubt; see the notes after the results.", "values": {"filled_shells": {"Nb 4d": {"electrons_per_atom": 2.5, "centre_eV": -5.62, "lower_mark_eV": -7.3, "upper_mark_eV": -2.9}, "W 5d": {"electrons_per_atom": 3.2, "centre_eV": -5.37, "lower_mark_eV": -7.2, "upper_mark_eV": -0.8}, "O 2p": {"electrons_per_atom": 4.9, "centre_eV": -4.43, "lower_mark_eV": -6.8, "upper_mark_eV": -2.6}}, "shares_within_0.3_eV_of_the_valence_band_top_percent": {"W 5d": 49, "O 2p": 38, "Nb 4d": 9, "Ca 3d": 1, "the rest": 2}, "shares_within_0.3_eV_of_the_conduction_band_bottom_percent": {"Nb 4d": 41, "W 5d": 41, "O 2p": 14, "Ca 3d": 2, "the rest": 2}, "shares_of_the_highest_filled_state_percent": {"W 5d": 50, "O 2p": 42, "Nb 4d": 4, "Ca 3d": 1, "the rest": 3}, "shares_of_the_lowest_empty_state_percent": {"W 5d": 43, "Nb 4d": 42, "O 2p": 13, "Ca 3d": 1, "the rest": 1}}, "structure": {"cell": {"a": 4.866, "b": 4.89, "c": 10.587, "beta": 115.78}, "sites": [["Ca", "2a", 0, 0.248, 0], ["Nb", "2a", 0.3112, 0.2343, 0.3287], ["W", "2a", 0.6708, 0.2702, 0.6697], ["O", "2a", 0.0215, 0.4701, 0.812], ["O", "2a", 0.3228, 0.0798, 0.4997], ["O", "2a", 0.4066, 0.4467, 0.1923], ["O", "2a", 0.5977, 0.0579, 0.8026], ["O", "2a", 0.691, 0.4154, 0.5085], ["O", "2a", 0.9877, 0.0305, 0.1923]], "relaxed_in": "r²SCAN+U (U = 3 eV on W)", "starting_structure": "a calculated one from the Alexandria database"}, "ground_state": {"method": "r²SCAN+U", "program": "our DFT code", "energy_above_hull_meV_per_atom": 100, "magnetic_order": "antiferromagnetic"}, "notes_on_the_results": {"notes": ["The remaining notes are on the crystal's structure and ground state.", "The crystal's relaxation began in space group P4_2nm with 18 atoms in the primitive cell, and didn't keep that symmetry.", "Against the structure on which the magnetic orders were first compared, the lowest one's relaxation strains the crystal by up to 1.6% and shifts atoms by up to 0.12 Å.", "The electrons with a U may settle in several states, and this is the lowest that a search found in this cell."]}, "run_times": {"this_property": ["Our DFT code, r²SCAN+U single point with density of states, 2 runs (36 atoms, 45 k-points, 432-point k-mesh for the density of states, spin-polarised): 11 to 13 min each on 16 vCPUs (AMD EPYC).", "Of these, the runs added for the analysis of the shells (methods run: r²SCAN+U) used 3.4 vCPU-hours.", "Of these, the runs added for the analysis of the band edges (methods run: r²SCAN+U) used 2.9 vCPU-hours.", "A calculation may also rest on runs that weren't added for it."]}}